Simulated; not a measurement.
{"formula": "Ca3Au8Si3", "space_group": "C2/m", "property": "optical response and colour of a metal", "method": {"name": "r²SCAN", "program": "dft", "known_error": "In our tests on 21 metals, its reflectance near 633 nm missed the measured one by 4 percentage points in the median, but by 19 to 28 in copper, TiN and AuAl₂, and in an earlier test by 38 in VN."}, "notes": ["The spectrum is that of independent particles, without local fields or spin–orbit coupling. The free electrons' damping isn't calculated, but taken as 0.1 eV. The transitions between bands are smeared by 0.1 eV, and their lifetimes, which would smooth peaks and dips, are left out.", "A reflectance is a flat surface's at normal incidence, and the colour is that of its mirror reflection in daylight. They and ε are means over polarisations. The film is free-standing and has that mean ε, and the sunlight is AM1.5G. The sphere is far smaller than the wavelength, and a value for a range is a mean over photon energy.", "r²SCAN puts the filled d bands of Au too high, so any transitions from them begin too low, in a true metal by some tenths of an eV.", "The lowest plasmon is taken as the first energy at which ε₁ rises through zero with an ε₂ under 2, or under 5 if that zero is sharp. The strongest peak of energy loss can lie far higher. Over 8 eV ε₁ often grazes zero, so the plasmon can be many eV wide, and another zero could have counted. Its energy hasn't been tested against measurement."], "values": {"unscreened_plasma_energy_of_free_electrons_eV": 4.26, "least_unscreened_plasma_energy_over_polarisations_eV": 3.44, "polarisation_of_plasmon_and_onset": "in the direction in which the crystal conducts best", "lowest_plasmon_eV": 12.16, "interband_onset_eV": null, "reflectance_percent": {"450 nm": 53, "550 nm": 59, "633 nm": 60, "650 nm": 60}, "permittivity_at_633_nm": {"ε1": -7.2, "ε2": 17}, "interband_ε2": {"0.5 eV": 83, "0.75 eV": 44, "1 eV": 34, "1.25 eV": 29, "1.5 eV": 23, "2 eV": 17, "3 eV": 9.6, "5 eV": 5.9}, "plasmonic_quality_−ε1/ε2_at_633_nm": 0.41, "colour_CIELAB": {"L*": 81, "a*": -1, "b*": 5, "C*": 5}, "sunlight_absorbed_by_an_opaque_piece_percent": 36, "daylight_through_a_10_nm_film_percent": 29, "width_of_hyperbolic_range_eV": 0.0, "absorption_of_a_small_sphere_in_water_um2_per_um3": {"400 to 700 nm": 21, "700 to 1350 nm": 5.1}, "mean_interband_ε2_from_800_to_2500_nm": 39}, "structure": {"cell": {"a": 16.063, "b": 4.515, "c": 8.829, "beta": 121.73}, "sites": [["Ca", "2a", 0, 0, 0], ["Ca", "4i", 0.2881, 0, 0.2669], ["Au", "4i", 0.1229, 0, 0.827], ["Au", "4i", 0.1477, 0, 0.4326], ["Au", "4i", 0.3519, 0, 0.9663], ["Au", "4i", 0.486, 0, 0.6547], ["Si", "2c", 0, 0, 0.5], ["Si", "4i", 0.3348, 0, 0.6793]], "relaxed_in": "r²SCAN", "starting_structure": "a calculated one from the Alexandria database"}, "ground_state": {"method": "r²SCAN", "program": "dft", "energy_above_hull_meV_per_atom": 44, "magnetic_order": "none"}, "notes_on_the_results": {"notes": ["The free electrons' plasma energy is 4.26 eV (4.9 along b, 4.3 at 11° from c and 3.4 at 20° from a). The plasmon is given for light polarised in the direction in which the crystal conducts best. With the transitions between bands, the lowest plasmon lies at 12.16 eV, where that polarisation's ε₁ rises through zero and ε₂, with the free electrons' part, is 1.4.", "For light polarised in the direction in which the crystal conducts best, the ε₂ of the transitions between bands is already over 1 at 0.3 eV, the lowest energy that is looked at, so no onset is given. A clear window, in which it stays under 1 just above the plasmon, is looked for only where the plasmon lies under 5 eV.", "At 633 nm, by axis, ε is −13 + 20i at 10° from c, −7.1 + 17i along b and −1.4 + 16i nearly perpendicular to the bc plane. Depending on the polarisation, the reflectance runs from 53 to 67%, a contrast of 15 points by the unrounded values.", "The absorption of a small sphere of it in water has no strong, clear peak between 0.5 and 5 eV, but rises to 72 μm² per μm³ by 5 eV. The sphere's plasmon needs ε₁ near −3.5 and a small ε₂.", "From 3.87 eV to 4.60 eV, ε₁ is negative for one polarisation and positive for another, and that is the widest of several such stretches. But to count as hyperbolic it has to be larger in size than ε₂ in both, and no such range is 0.05 eV wide. Within that stretch it comes nearest at 4.36 eV, where ε is −1.0 + 6.3i nearly perpendicular to the bc plane and 0.36 + 6.5i at 5° from c."]}, "run_times": {"this_property": ["r²SCAN single point with independent-particle optics (14 atoms, 240 k-points, 193 bands, k·p interpolation between the k-points): 83 s on 16 vCPUs (AMD EPYC)."]}}